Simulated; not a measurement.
{"formula": "Ra2PaF11", "space_group": "Ibam", "property": "relaxed structure and formation energy", "method": {"name": "r²SCAN", "program": "dft", "known_error": "On compounds of Pa to Cm in our tests, with or without rVV10, it missed over 50 measured formation enthalpies by 0.07 to 0.08 eV per atom and 147 volumes by 2.2% on average."}, "notes": ["The values with spin–orbit coupling rest on a further run, with no atom moved. All the others leave it out. With Pa to Cm we haven't tested the coupling's effect on the formation energy against measurement, and it can differ much between functionals and between programs.", "The hull is built from a list of measured and predicted phases of these elements, in the same method. Most of those were relaxed by a learned potential and then loosely by DFT, which in a few left the potential's cell as it was.", "In our tests the cohesive energies of Th to Cm missed by up to 1 eV per atom.", "A label such as F1 counts that element's sites, in the structure's order.", "The formation energy is relative to bcc Ra, tetragonal Pa and F₂ molecules.", "Nearly all the compounds of Ra from which the hull is built are copies of like elements' compounds, so a missing competing phase is likelier than usual.", "Few compounds of Pa have been made, so a missing competing phase is likelier than usual.", "DFT overbinds the F₃⁻ ion. In our test of the free ion, F⁻ and F₂ bind by 1.03 eV in CCSD(T), but by 1.76 in r²SCAN and 1.24 in HSE06. So a crystal that holds it can seem more stable than it is, by about that difference for each ion. In our tests on three salts of Br₃⁻ and I₃⁻, which are measured from the solid halogens, r²SCAN and HSE06 differed by under 0.1 eV, against 0.6 to 0.7 for those of F₃⁻.", "Radium and protactinium have no stable isotopes, so this crystal is radioactive.", "Where empty 5f levels set the gap, that in r²SCAN can be far narrower than a hybrid functional's, and we haven't tested it against measurement.", "With spin–orbit coupling a gap in r²SCAN is usually too narrow, so it needn't be nearer the real one than the gap without."], "caution": "Some of these results are doubtful; see the notes after them.", "structure": {"cell": {"a": 9.405, "b": 11.039, "c": 10.881}, "sites": [["Ra", "8j", 0.3085, 0.2321, 0], ["Pa", "4a", 0, 0, 0.25], ["F", "4d", 0.5, 0, 0], ["F", "8j", -0.0719, 0.6393, 0], ["F", "16k", 0.0747, 0.1579, 0.1395], ["F", "16k", 0.1794, 0.0641, 0.3607]], "relaxed_in": "r²SCAN", "before_relaxation": {"source": "a guess, made by putting other elements into another crystal's structure, with its cell estimated from like compounds, by learned potentials and a fit to DFT's volumes", "space_group": "Ibam", "cell": {"a": 9.443, "b": 11.174, "c": 11.907}, "sites": [["Ra", "8j", 0.2095, 0.2884, 0], ["Pa", "4a", 0, 0, 0.25], ["F", "4d", 0.5, 0, 0], ["F", "8j", 0.0631, 0.6459, 0], ["F", "16k", 0.0779, 0.1531, 0.145], ["F", "16k", 0.1781, 0.068, 0.3532]]}}, "values": {"formation_energy_eV_per_atom": -3.486, "energy_above_hull_meV_per_atom": 1, "cohesive_energy_eV_per_atom": 4.84, "band_gap_eV": 2.58, "gap_is_direct": false, "least_direct_gap_eV": 2.6, "density_g_per_cm3": 5.25, "volume_Å3_per_atom": 20.17, "magnetic_order": "none", "formation_energy_with_spin_orbit_eV_per_atom": -3.493, "band_gap_with_spin_orbit_eV": 2.35, "least_direct_gap_with_spin_orbit_eV": 2.35, "dimensions_of_bonding": 3, "is_polar": false, "nearest_neighbours_Å": {"F–F": 1.68, "Pa–F": 2.19, "Ra–F": 2.64}, "neighbours": {"Ra": "9 F (6 at 2.64 to 2.79 and 3 at 3.13 to 3.17 Å) [2 more F at 3.80 Å]", "Pa": "8 F (4 at 2.19 and 4 at 2.23 Å) [PaF₈ square antiprism]", "F1": "2 F at 1.68 Å (180° apart) and 2 Ra at 3.13 Å", "F2": "1 F at 1.68 Å and 2 Ra at 2.64 and 2.68 Å", "F3": "1 Pa at 2.23 Å and 2 Ra at 2.79 and 3.17 Å", "F4": "1 Pa at 2.19 Å and 1 Ra at 2.71 Å"}, "lowest_mixture_of_other_formulas": [{"formula": "RaF3", "space_group": "P2_1/m", "share_of_atoms": 0.571, "formation_energy_eV_per_atom": -3.081, "structure_is_by_analogy": true}, {"formula": "PaF5", "space_group": "I-42d", "share_of_atoms": 0.429, "formation_energy_eV_per_atom": -4.028, "structure_is_from": "our own calculations"}], "energy_above_that_mixture_meV_per_atom": 1}, "notes_on_the_results": {"notes": ["DFT reaches this structure both by itself and after a learned potential has taken the relaxation's first steps. No distortion of lower symmetry was looked for, except any that an order of spins or orbitals brings, so the crystal may be unstable against one.", "The crystal's relaxation moved far from the starting structure.", "Through its 9 F, Ra shares faces with 2 Ra, edges with 2 Pa, and corners with 1 Ra and 2 Pa. Through its 8 F, Pa shares edges with 4 Ra, and corners with 4 Ra.", "No moments survive from a start with parallel spins.", "The band gap is indirect, from the zone-boundary point k = (0.5, 0.5, 0) to Γ. The least direct gap lies at Γ. Here k is in the reciprocal axes of the conventional cell."]}, "run_times": {"relaxation_and_ground_state": ["The learned potential PET-MAD, first guess at the structure, which DFT may not use (28 atoms): 17 s on 4 vCPUs (AMD EPYC).", "r²SCAN single point, 3 runs (28 atoms, 16 k-points): from 41 s to 3.4 min (spin-polarised) on 4 vCPUs (Intel Xeon), summing to 7.1 min.", "r²SCAN single point (28 atoms, 72 k-points): 30 s on 16 vCPUs (Intel Xeon).", "r²SCAN relaxation, 5 runs (28 atoms): from 23 s (3×3×3 k-mesh, 2 steps) to 37 min (72 k-points, spin-polarised, 32 steps) on 16 vCPUs (Intel Xeon), summing to 70 min.", "r²SCAN single point with band energies, 3 runs (28 atoms, 3×3×3 k-mesh): from 14 s (bands at 38 k-points) to 19 s (bands at 20 k-points) on 16 vCPUs, summing to 51 s.", "r²SCAN+SOC single point with band energies, 2 runs (28 atoms, 16 k-points): 3.2 min (bands at 10 k-points) and 27 min (with a search for the band edges over many further k-points) on 16 vCPUs (Intel Xeon).", "Together these used 27 vCPU-hours."]}}